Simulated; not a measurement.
{"formula": "CsKSeS", "space_group": "P3m1", "property": "effective masses", "method": {"name": "r²SCAN+rVV10 without spin–orbit coupling or phonons, as the bare bands' conductivity masses, averaged over each edge's carriers at 300 K", "program": "The DFT code and BoltzTraP2 26.3.1", "known_error": "We have no test on bands as narrow as its holes', whose masses depend strongly on the functional, and whose real carriers often hop as small polarons, while in our tests the electrons' masses of 12 semiconductors were 8% off HSE06's."}, "notes": ["A carrier's mass is the harmonic mean over directions.", "The distance to the next band is the least at one k-point, among the states within 0.1 eV of the edge.", "Spin–orbit coupling splits a degenerate valence top, and can make the holes' density-of-states mass lighter.", "The remaining notes are on the crystal's structure and ground state.", "The gap in r²SCAN+rVV10 is typically 20 to 30% too narrow, by our tests."], "structure": {"cell": {"a": 5.229, "c": 6.238}, "sites": [["Cs", "1a", 0, 0, 0], ["K", "1b", "1/3", "2/3", 0.4724], ["Se", "1c", "2/3", "1/3", 0.6684], ["S", "1c", "2/3", "1/3", 0.3032]], "relaxed_in": "r²SCAN+rVV10", "starting_structure": "a calculated one from the Alexandria database"}, "values": {"electron_mass_mₑ": 0.45, "electron_masses_by_direction_mₑ": {"in the ab plane": 0.99, "along c": 0.21}, "electron_density_of_states_mass_mₑ": 0.57, "effective_density_of_conduction_states_at_300_K_per_cm3": 1.1e+19, "conduction_bottom_at": "A", "distance_to_the_next_conduction_band_eV": 2.27, "hole_mass_mₑ": 3.5, "hole_masses_by_direction_mₑ": {"in the ab plane": 14, "along c": 1.4}, "hole_density_of_states_mass_mₑ": 11, "effective_density_of_valence_states_at_300_K_per_cm3": 9.6e+20, "valence_top_at": "Γ", "distance_to_the_next_valence_band_eV": 0.0}, "ground_state": {"method": "r²SCAN+rVV10", "program": "dft", "energy_above_hull_meV_per_atom": 30, "magnetic_order": "none"}, "notes_on_the_results": {"notes": ["Two bands meet at the valence top, to within 5 meV."]}, "run_times": {"this_property": ["r²SCAN+rVV10 single point with band energies, 3 runs (4 atoms, 100 k-points): from 8 s (bands at 254 k-points) to 9 s (bands at 55 k-points) on 4 vCPUs, summing to 26 s.", "r²SCAN+rVV10 single point with band energies, 3 runs (4 atoms, 100 k-points): from 7 s (bands at 320 k-points) to 10 s (bands at 280 k-points) on 16 vCPUs (Intel Xeon), summing to 25 s.", "BoltzTraP2, band interpolation and Boltzmann transport (4 atoms, 3 bands, 604 irreducible k-points): 42 s on 4 vCPUs (Intel Xeon).", "Together these used 11 vCPU-minutes."]}}